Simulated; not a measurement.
{"formula": "ZnGaAsS", "space_group": "R3m", "property": "point defect", "of": {"defect": "Zn vacancy"}, "method": {"name": "DD-RSH-CAM supercell at one k-point, with the atoms held where r²SCAN left them after a search in PBEsol, and corrected for its size", "program": "VASP 6.6.1, with our DFT code for the band gap and the permittivities, and pydefect 0.10.1 for the correction"}, "notes": ["Charges from +2 to −2 were calculated, in a supercell of 48 atoms whose images lie 10.4 Å apart. There, at one mean-value k-point, away from Γ, VASP relaxed 19 defect structures with PBEsol, and then, with r²SCAN, the best at each charge that the defect held. A relaxation stops, often at its first step in the second functional, once it is predicted to gain under 4 meV more in the first or 8 meV in the second, and that gain is counted. One that runs out of steps may have up to 50 meV left. The size correction (after Kumagai and Oba) uses a static permittivity of 10.7 to 11.1 by axis.", "At a charge of 0 or above, the vacancy's holes can bond the anions around it in many ways. So further starting structures brought those anions together, or moved one towards the empty site. The most promising new structures, if any, were also relaxed in r²SCAN, and count where it finds them clearly lower. A still lower one isn't ruled out.", "The remaining notes are on the crystal's structure and ground state.", "The gap in r²SCAN is typically 20 to 30% too narrow, by our tests."], "values": {"host_band_gap_eV": 2.19, "stable_charges": [0, -1, -2], "further_charges_may_be_stable": true, "transition_levels": [{"charges": "0/-1", "above_valence_band_eV": null, "below_conduction_band_eV": null}, {"charges": "-1/-2", "above_valence_band_eV": 0.68, "below_conduction_band_eV": 1.51}]}, "structure": {"cell": {"a": 3.922, "c": 19.163}, "sites": [["Zn", "3a", 0, 0, 0], ["Ga", "3a", 0, 0, 0.4974], ["As", "3a", 0, 0, 0.8732], ["S", "3a", 0, 0, 0.3748]], "relaxed_in": "r²SCAN", "starting_structure": "a calculated one, made by putting other elements into a structure from the Materials Project or the Crystallography Open Database and relaxing it with the learned potential PET-OMat"}, "ground_state": {"method": "r²SCAN", "program": "our DFT code", "energy_above_hull_meV_per_atom": 40, "magnetic_order": "none"}, "notes_on_the_results": {"notes": ["VASP then ran DD-RSH-CAM on two of the defect's structures and on the perfect cell, with the atoms held. Those are the states that were stable in r²SCAN or might become so, and the hybrid hasn't tested any other charge. The valence-band top is the perfect cell's highest level, moved by r²SCAN's step from its k-point to the true top, and the gap of 2.2 eV is DD-RSH-CAM's by our DFT code. DD-RSH-CAM's share of exact exchange falls from 100% at short range to 13% at long range, which is the inverse of the crystal's electronic permittivity, and is half way between at 0.4 Å.", "As the Fermi level rises through the gap, the defect's charge goes from 0 to −1, then −2. (0/−1) isn't settled: at a charge of 0, a further hole may well be held like the one before it, but this method can't show by how much. (−1/−2) lies 0.68 eV above the valence-band top and 1.51 eV below the conduction-band bottom. It isn't known whether the defect can turn positive.", "Counting from the valence-band top, the study from r²SCAN's energies, in HSE06's gap of 1.9 eV, has (0/−1) not settled; (−1/−2) at 0.68 eV. That puts (−1/−2) 1.24 eV below HSE06's conduction-band bottom. That study's energy at a charge of −1 isn't plain r²SCAN's, whose self-interaction tends to spread a carrier. The trapped hole's energy is taken from its orbital, as calculated in the same structure without that carrier.", "At a charge of −2, its 3 nearest S (at first 2.40 Å away) move about 0.05 Å outwards, and its nearest As (at first 2.43 Å away) moves about 0.2 Å inwards. At a charge of −1, with one unpaired electron and 71% of the atoms' spin on one As, its 3 nearest S (at first 2.40 Å away) move by under 0.05 Å on average, and its nearest As (at first 2.43 Å away) moves about 0.15 Å outwards.", "With self-interaction taken out, the study in r²SCAN traps a hole 0.68 eV from the valence-band top, at a charge of −1. Methods can differ by half an eV or more on such a carrier, even on one structure."], "on_the_method": {"known_error": "This sort of defect wasn't checked systematically, but donors' levels deeper than 0.1 eV were 0.4 eV from measured ones on average, and anion vacancies' 0.2 eV."}}, "run_times": {"this_property": ["Our DFT code, r²SCAN DFPT permittivity and Born charges with their ground state (4 atoms, 256 k-points, 864-point k-mesh for the density and further k-points of its own for the field's response): 74 s on 4 vCPUs (Intel Xeon 6975P-C).", "Our DFT code, RPA@r²SCAN dielectric matrix at one q-point with its ground state (4 atoms, 4 k-points, 764 empty bands, 150 eV screening cutoff): 8 s on 4 vCPUs (AMD EPYC).", "Our DFT code, DD-RSH-CAM single point (4 atoms, 196 k-points): 30 s on 16 vCPUs (AMD EPYC).", "Our DFT code, DD-RSH-CAM's screened stand-in single point with band energies (4 atoms, 196 k-points, bands at 1 k-point): 39 s on 16 vCPUs (AMD EPYC).", "Our DFT code, r²SCAN single point (4 atoms, 108 k-points): 7 s on 4 vCPUs (Intel Xeon).", "Our DFT code, HSE06 single point with band energies (4 atoms, 196 k-points, bands at 1 k-point): 32 s on 16 vCPUs (AMD EPYC).", "Our DFT code, r²SCAN single point with band energies (4 atoms, 256 k-points, bands at 4 k-points): 6 s on 4 vCPUs (AMD EPYC).", "Our DFT code, r²SCAN DFPT Γ-point phonons, permittivity and Born charges with their ground state (4 atoms, 256 k-points, 864-point k-mesh for the density and further k-points of its own for the field's response): 91 s on 4 vCPUs (AMD EPYC).", "pydefect, finite-size charge corrections, 21 runs: 2 to 4 s each on 4 vCPUs, summing to 54 s.", "Its runs, timed or not, include those on the perfect crystal, and the semilocal search for the defect's structures."]}}